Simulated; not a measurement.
{"formula": "Ba3GeO4", "space_group": "Pmn2_1", "property": "band gap under pressure", "method": {"name": "r²SCAN, from cells of slightly less and more volume with the shape and atoms relaxed, at 0 K", "program": "dft", "known_error": "In our tests of r²SCAN on nine mostly stiff crystals without moments, the gap's dE/d ln V was on average 1.0 eV from the measured one and its dE/dP 7 meV per GPa, though a soft crystal's error per GPa can be many times that."}, "notes": ["The remaining notes are on the crystal's structure and ground state.", "The gap in r²SCAN is typically 20 to 30% too narrow, by our tests."], "caution": "Some of these results are doubtful; see the notes after them.", "values": {"gap_slope_with_pressure_meV_per_GPa": null, "gap_slope_with_log_volume_eV": null, "least_direct_gap_slope_with_log_volume_eV": null, "hydrostatic_bulk_modulus_GPa": 37.1}, "structure": {"cell": {"a": 11.171, "b": 5.403, "c": 5.411}, "sites": [["Ba", "2a", 0, 0.2522, 0], ["Ba", "4b", 0.2497, 0.2504, 0.5035], ["Ge", "2a", 0, 0.7278, 0.5251], ["O", "2a", 0, 0.3963, 0.4919], ["O", "2a", 0, 0.7602, 0.8564], ["O", "4b", 0.2301, 0.2546, 0.0121]], "relaxed_in": "r²SCAN", "starting_structure": "a calculated one from the Alexandria database"}, "ground_state": {"method": "r²SCAN", "program": "dft", "energy_above_hull_meV_per_atom": 127, "band_gap_eV": 2.87, "magnetic_order": "none"}, "notes_on_the_results": {"notes": ["With 2% less and more volume (steps of 0.02 in ln V), and the shape and atoms relaxed, the pressure changes by +0.76 and −0.72 GPa, which is a bulk modulus of 37.1 GPa. Each 1% of volume changes a by 0.88%, b by 0.06% and c by 0.06%.", "The r²SCAN gap changes by +50 meV when squeezed and by −119 meV when stretched. Those make no single slope. The squeezed side alone gives a dE/d ln V of −2.48 eV and the stretched side −5.97, and neither counts as a result.", "The least direct gap changes by +132 meV when squeezed and by −119 meV when stretched. Those make no single slope. The squeezed side alone gives a dE/d ln V of −6.60 eV and the stretched side −5.97, and neither counts as a result.", "A small strain leads to a lower energy, so the structure may be unstable, and these results are for it with its symmetry kept."]}, "run_times": {"this_property": ["r²SCAN relaxation in a fixed cell, 6 runs (16 atoms, 144 k-points): from 28 s (3 steps) to 39 s (5 steps) on 16 vCPUs (AMD EPYC), summing to 3.3 min.", "r²SCAN single point with band energies, 3 runs (16 atoms, 36 k-points, bands at 23 k-points): 20 to 23 s each on 4 vCPUs (AMD EPYC), summing to 65 s.", "Together these used 57 vCPU-minutes."]}}